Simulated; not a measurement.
{"formula": "CaLaRhGa", "space_group": "Amm2", "property": "optical response and colour of a metal", "method": {"name": "r²SCAN", "program": "dft", "known_error": "In our tests on 21 metals, its reflectance near 633 nm missed the measured one by 4 percentage points in the median, but by 19 to 28 in copper, TiN and AuAl₂, and in an earlier test by 38 in VN."}, "notes": ["The spectrum is that of independent particles, without local fields or spin–orbit coupling. The free electrons' damping isn't calculated, but taken as 0.1 eV. The transitions between bands are smeared by 0.1 eV, and their lifetimes, which would smooth peaks and dips, are left out.", "A reflectance is a flat surface's at normal incidence, and the colour is that of its mirror reflection in daylight. They and ε are means over polarisations. The film is free-standing and has that mean ε, and the sunlight is AM1.5G. The sphere is far smaller than the wavelength, and a value for a range is a mean over photon energy.", "r²SCAN misplaces the f levels of La, so the transitions from or to them are unreliable.", "The lowest plasmon is taken as the first energy at which ε₁ rises through zero with an ε₂ under 2, or under 5 if that zero is sharp. The strongest peak of energy loss can lie far higher. Over 8 eV ε₁ often grazes zero, so the plasmon can be many eV wide, and another zero could have counted. Its energy hasn't been tested against measurement."], "values": {"unscreened_plasma_energy_of_free_electrons_eV": 3.23, "least_unscreened_plasma_energy_over_polarisations_eV": 2.59, "polarisation_of_plasmon_and_onset": "along b", "lowest_plasmon_eV": 12.29, "interband_onset_eV": null, "reflectance_percent": {"450 nm": 51, "550 nm": 55, "633 nm": 54, "650 nm": 53}, "permittivity_at_633_nm": {"ε1": -2.2, "ε2": 21}, "interband_ε2": {"0.5 eV": 53, "0.75 eV": 54, "1 eV": 35, "1.25 eV": 33, "1.5 eV": 20, "2 eV": 20, "3 eV": 10, "5 eV": 4.4}, "plasmonic_quality_−ε1/ε2_at_633_nm": 0.11, "colour_CIELAB": {"L*": 79, "a*": 0, "b*": 3, "C*": 3}, "sunlight_absorbed_by_an_opaque_piece_percent": 41, "daylight_through_a_10_nm_film_percent": 26, "width_of_hyperbolic_range_eV": 0.0, "absorption_of_a_small_sphere_in_water_um2_per_um3": {"400 to 700 nm": 19, "700 to 1350 nm": 6.1}, "mean_interband_ε2_from_800_to_2500_nm": 39}, "structure": {"cell": {"a": 3.957, "b": 4.21, "c": 11.946}, "sites": [["Ca", "2a", 0, 0, 0], ["La", "2b", 0.5, 0, 0.2825], ["Rh", "2a", 0, 0, 0.7245], ["Ga", "2b", 0.5, 0, 0.5827]], "relaxed_in": "r²SCAN", "starting_structure": "a calculated one from the Alexandria database"}, "ground_state": {"method": "r²SCAN", "program": "dft", "energy_above_hull_meV_per_atom": 37, "magnetic_order": "none"}, "notes_on_the_results": {"notes": ["The free electrons' plasma energy is 3.23 eV (2.6 along a, 3.9 along b and 3.0 along c). The plasmon is given for light polarised along b, where the crystal conducts best. With the transitions between bands, the lowest plasmon lies at 12.29 eV, where that polarisation's ε₁ rises through zero and ε₂, with the free electrons' part, is 0.64.", "Up to 8 eV, the mean ε₂ of the transitions between bands has local peaks of 60 at 0.6 eV and 4.2 at 7.0 eV. For light polarised along b, the ε₂ of the transitions between bands is already over 1 at 0.3 eV, the lowest energy that is looked at, so no onset is given. A clear window, in which it stays under 1 just above the plasmon, is looked for only where the plasmon lies under 5 eV.", "At 633 nm, by axis, ε is −5.6 + 34i along a, −1.6 + 16i along b and 0.53 + 12i along c. Depending on the polarisation, it reflects 65% along a, 52% along b and 45% along c, a contrast of 20 points.", "The absorption of a small sphere of it in water has no strong, clear peak between 0.5 and 5 eV, but rises to 111 μm² per μm³ by 5 eV. The sphere's plasmon needs ε₁ near −3.5 and a small ε₂.", "From 0.3 eV, the lowest energy that is looked at, to 1.81 eV, ε₁ is negative for one polarisation and positive for another, and that is the widest of several such stretches. But to count as hyperbolic it has to be larger in size than ε₂ in both, and no such range is 0.05 eV wide. Within that stretch it comes nearest at 0.40 eV, where ε is 30 + 59i along a, −43 + 84i along b and −8.7 + 48i along c."]}, "run_times": {"this_property": ["r²SCAN single point with independent-particle optics (4 atoms, 560 k-points, 140-point k-mesh for the optics, 78 bands, k·p interpolation between the k-points): 37 s on 4 vCPUs (AMD EPYC)."]}}